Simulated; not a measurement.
{"step": "Ti(N(CH3)2)2Cl2* + SiH3* → Ti(N(CH3)2)2Cl* + SiH3Cl*", "face": "C54-TiSi₂(131)", "about": "Part of a network of reactions for the thermal atomic layer deposition of TiSi2 on itself. The slab was cut from the crystal at rev-vdW-DF2's lattice (a = 4.805, b = 8.267, c = 8.541 Å), and is 7.5 Å thick, with its lowest 50% of atoms held and Si and Ti outermost. In rev-vdW-DF2 its surface energy is 10% above that of the lowest face that was tried, (111), at chemical potentials midway between those of the film's equilibria with its two neighbouring solids. In rev-vdW-DF2's tests of this slab with Cl, CO and an adatom, a finer k-mesh than the energies' moved an energy of adsorption by up to 0.01 eV (0.8%), a wider cell (where the site was the same) by 0.008 eV (0.5%), and more held layers by 0.01 eV (0.7%), where the percentages are of those energies' mean size. By rev-vdW-DF2's static energies this ending would take up more Si even at the film's Si-poor limit, so a lone fragment here binds to a face that would probably be partly covered. The film is taken to be this form of the crystal, though it may grow in another, or be amorphous.", "method": "Plane-wave PAW DFT in our DFT code. rev-vdW-DF2 made the structures and vibrations, from starts that learned potentials proposed, and r²SCAN+rVV10, optB88-vdW and RPBE are single points on those structures. optB88-vdW is close kin to rev-vdW-DF2, so their agreement shows little, and RPBE has no dispersion, so it binds large fragments too weakly. A star marks what is adsorbed. Each fragment is alone in its cell on a clean face, where a film that grows is crowded and rough. Energies are electronic, with no zero-point energy unless they say so. The slab is Ti40Si80, with its lowest 60 atoms held, in a cell of 1.84 nm² by 25 Å, with a dipole correction. Its k-mesh is 2×2 shifted for structures and 3×3 for energies, which are extrapolated from a Gaussian smearing of 0.2 eV. Each energy had a search for lower electronic states. rev-vdW-DF2's also tested for a magnet, and the other methods have spin only where it found one. Wavenumbers are with the slab held still, so by the reduced mass the stretch of a bond to one of its atoms is too low, by up to about half where that atom is much the lighter. Reactants and products are each at their lowest found, and apart, from runs that aren't among those timed here. For a metal complex that any cycle doses, a whole silane, H2, O2, O3 and N2O, that is only among the forms in which it lands from the gas. Atoms count as bonded within 1.22 times the sum of their covalent radii plus 0.1 Å, and hollows of different stacking aren't told apart.", "search": "The learned potential PET-MAD began 18 scans and 40 guesses with the bonds half made, and refined the lowest, which it also tried at 24 other places. Another learned potential climbed from 32 copies of the lowest tops. DFT tried 1 of the lowest paths, and a lower one may exist. Moves between sites and conformers are taken to be faster than the step. One calculator jumped between all these structures, which is the likely cause of any warning on its trajectory's energy.", "known_errors": ["Against 15 barriers of small molecules on Ru, Rh, Ir and NiAl, derived from measurements (three are those of functionals that match molecular beams, one of them RPBE), the mean absolute error was 0.41 eV (46% of the mean size) in rev-vdW-DF2, 0.50 (55%) in r²SCAN+rVV10, 0.35 (39%) in optB88-vdW and 0.16 (18%) in RPBE. On average rev-vdW-DF2 put the 7 from the gas 0.56 eV (77%) too low, the 5 splittings on the surface 0.29 eV (31%) too low and the 3 recombinations 0.28 eV (22%) too high. In rev-vdW-DF2, 29 differences between them of over 0.2 eV (0.87 on average) were 58% off, and 86% had the right sign. So rev-vdW-DF2 missed our pass mark (0.2 eV and 25%, with differences under 50% off and 85% right in sign). RPBE met it. Trends between faces are barely tested. No measured case had a halogen, a precursor or a large ligand, or was on Mo or a silicide.", "In all 26 whole reactions that were checked against tabulated enthalpies (of metal halides, carbonyls and RuO₄), all four methods put the way from the gaseous precursor to the film too far uphill, by a mean 1.6 to 1.9 eV a molecule (47% to 57% of the mean size). Their spread doesn't show this error, and how it's shared among the steps is unknown.", "A random 162 steps were searched again on PET-MAD alone, about three times as hard and from another seed. In rev-vdW-DF2 its top was over 0.1 eV lower (about 14% of a typical barrier) in 24, and that much higher in 11. Only 10 of the lower ones were converged saddles that lead to the products, and those were at most 0.5 eV lower.", "As a test of the program alone, VASP made r²SCAN+rVV10 single points on the same structures for 1099 steps of smaller fragments without spin. Its barriers differed from our DFT code's by a mean 0.004 eV (0.6% of their mean size), and by at most 0.03."], "outcome": "The top is a saddle that was converged on DFT's forces, with a negative curvature along its mode. DFT relaxations from its two sides gave the structures before and after it. Those could stop at 0.05 eV/Å, so either may be a shelf and no true minimum.", "top_above_the_reactants_eV": {"rev-vdW-DF2": 1.29, "r²SCAN+rVV10": 1.54, "optB88-vdW": 1.17, "RPBE": 1.07, "range": "0.47 eV, 37% of their mean size (0.37 eV without RPBE)"}, "reaction_energy_eV": {"rev-vdW-DF2": 0.21, "r²SCAN+rVV10": 0.34, "optB88-vdW": 0.13, "RPBE": -0.11, "range": "0.45 eV, 228% of their mean size (0.21 eV without RPBE)", "signs": "differ, but only by RPBE's"}, "rates": {"about": "By transition-state theory, at kT/h over the highest in free energy of the top and the two sides, with no tunnelling, diffusion or count of equivalent paths. Where two fragments meet, a constant is per site, and is to be multiplied by both coverages. The adsorbate's atoms vibrate harmonically on a rigid slab, with imaginary modes and those under 50 cm⁻¹ raised to that, which understates the entropy of what is loosely bound.", "°C": [200, 300, 400], "forward": {"rev-vdW-DF2_zero_point_change_to_the_top_eV": -0.02, "rev-vdW-DF2_prefactor_over_the_top_at_300_°C_per_s": "2.8e+14", "log10_rate_constant_per_s": {"rev-vdW-DF2": [0.8, 3.3, 5.0], "r²SCAN+rVV10": [-1.8, 1.1, 3.2], "optB88-vdW": [2.1, 4.3, 5.9], "RPBE": [3.1, 5.2, 6.7], "range": [4.9, 4.1, 3.5], "range_without_RPBE": [3.9, 3.2, 2.7]}}, "backward": {"rev-vdW-DF2_zero_point_change_to_the_top_eV": -0.03, "rev-vdW-DF2_prefactor_over_the_top_at_300_°C_per_s": "7.1e+12", "log10_rate_constant_per_s": {"rev-vdW-DF2": [1.7, 3.7, 5.1], "r²SCAN+rVV10": [0.4, 2.6, 4.2], "optB88-vdW": [2.1, 4.0, 5.4], "RPBE": [0.6, 2.8, 4.3], "range": [1.7, 1.4, 1.2], "range_without_RPBE": [1.7, 1.4, 1.2]}}}, "in_rev-vdW-DF2": {"apart": {"Ti(N(CH3)2)2Cl2*": "Ti to 3 Si and 2 Ti; N to 1 Ti; C to 1 Ti; N to 1 Si; Cl to 1 Ti", "SiH3*": "Si to 3 Si and 2 Ti; H to 1 Ti (×2)", "Ti(N(CH3)2)2Cl*": "Ti to 3 Si and 2 Ti; N to 1 Ti (×2)", "SiH3Cl*": "Si to 2 Ti; H to 1 Ti; Cl to 1 Ti"}, "along_the_path": {"before": {"eV_against_the_top_on_the_structures_mesh": -0.38, "parting_Ti1–Cl20_Å": 2.58, "forming_Cl20–Si22_Å": 3.94, "bonded": "Ti to 3 Si and 2 Ti; N to 1 Ti; Cl to 1 Ti; Cl to 2 Ti; Si to 1 Si and 1 Ti; H to 1 Ti"}, "top": {"eV_against_the_top_on_the_structures_mesh": 0.0, "parting_Ti1–Cl20_Å": 3.42, "forming_Cl20–Si22_Å": 3.17, "bonded": "Ti to 3 Si and 2 Ti; N to 1 Ti; Cl to 1 Ti; Cl to 2 Ti; Si to 1 Si and 1 Ti; H to 1 Ti"}, "after": {"eV_against_the_top_on_the_structures_mesh": -0.22, "parting_Ti1–Cl20_Å": 4.09, "forming_Cl20–Si22_Å": 2.31, "bonded": "Ti to 3 Si and 2 Ti; N to 1 Ti; Cl to 1 Ti (×2); Si to 1 Si and 1 Ti; H to 1 Ti (×2)"}}, "at_the_top": {"bonds_to_the_slab_Å": {"Ti1–Si(s)": [2.71, 2.74, 2.87], "Ti1–Ti(s)": [3.01, 3.1], "N6–Ti(s)": [2.11], "Cl20–Ti(s)": [2.4], "Cl21–Ti(s)": [2.63, 2.8], "Si22–Si(s)": [2.33], "Si22–Ti(s)": [2.63], "H23–Ti(s)": [2.02]}, "own_bonds_Å": {"Ti1–N6": 2.15, "C2–N6": 1.48, "N6–C7": 1.48, "Ti1–C11": 2.58, "Ti1–N15": 1.89, "C11–N15": 1.46, "N15–C16": 1.44, "Ti1–Cl21": 2.47, "Si22–H23": 1.57, "Si22–H24": 1.49, "Si22–H25": 1.53}, "bader_charge_e": -0.89, "bader_charges_e": {"Ti1": 1.61, "C2": 0.3, "N6": -1.17, "C7": 0.29, "C11": 0.29, "N15": -1.08, "C16": 0.35, "Cl20": -0.66, "Cl21": -0.68, "Si22": 1.7}, "work_function_eV": {"clean": 4.37, "with_it": 3.99}, "d_band_centre_of_the_bonded_atoms_when_clean_eV": 1.03, "largest_move_of_a_slab_atom_Å": 0.24, "wavenumbers_cm-1": "216i 46 59 71 74 82 96 117 121 137 148 161 171 189 190 192 204 221 237 251 261 275 284 300 304 310 327 344 409 474 491 493 557 837 849 881 891 997 1039 1044 1066 1071 1088 1094 1113 1152 1188 1238 1381 1385 1387 1406 1412 1413 1421 1426 1431 1432 1448 1465 1700 1942 2180 2855 2868 2874 2885 2905 2909 2924 2932 2939 2997 3017 3035", "structure_Å": "Ti1 0.00 0.00 1.76; C2 -0.80 -2.70 2.87; H3 -0.82 -2.36 3.92; H4 -1.76 -2.42 2.40; H5 -0.72 -3.80 2.87; N6 0.34 -2.08 2.15; C7 1.55 -2.38 2.96; H8 1.44 -1.98 3.99; H9 1.70 -3.47 3.04; H10 2.45 -1.95 2.51; C11 -0.43 0.57 4.25; H12 -0.52 1.60 4.63; H13 -0.65 -0.15 5.06; H14 0.65 0.45 3.98; N15 -1.29 0.35 3.09; C16 -2.69 0.49 3.40; H17 -2.93 1.53 3.71; H18 -3.30 0.25 2.52; H19 -2.98 -0.19 4.22; Cl20 0.55 3.34 2.25; Cl21 2.34 0.76 1.93; Si22 0.39 6.49 2.03; H23 1.84 6.03 1.63; H24 0.13 6.01 3.41; H25 0.74 7.98 2.10; Si(s) 1.17 -0.16 -0.71; Si(s) -1.58 -0.95 -0.43; Si(s) -1.53 1.48 0.09; Ti(s) 1.21 2.36 0.16; Ti(s) 0.42 -2.45 0.07; Ti(s) 3.72 0.66 -0.50; Si(s) -0.88 6.38 0.08; Ti(s) 1.89 7.19 -0.02"}}, "notes": ["Whatever has over nine atoms other than H is in a wider cell than the rest. Each energy is taken against its own cell's clean slab."], "run_times": ["a search for a fragment's poses with the learned potential PET-MAD (141 atoms): 2,223 s on 16 vCPUs (Intel Xeon).", "a search for a step's saddles with the learned potential PET-MAD (145 atoms): 3,006 s on 16 vCPUs (AMD EPYC).", "rev-vdW-DF2 search for a saddle and its ends in our DFT code, with the learned potential PET-MAD choosing the steps (145 atoms): 3,152 s on 16 vCPUs (Intel Xeon).", "rev-vdW-DF2 relaxation of a slab in our DFT code (120 atoms): 102 s on 16 vCPUs (AMD EPYC).", "rev-vdW-DF2 single point on a slab in our DFT code, with a search for lower electronic states, 3 runs (120 to 145 atoms): 82 to 798 s each on 16 vCPUs (AMD EPYC, Intel Xeon).", "r²SCAN+rVV10 single point on a slab in our DFT code, with a search for lower electronic states, 2 runs (120 to 145 atoms): 207 to 370 s each on 16 vCPUs (AMD EPYC).", "optB88-vdW single point on a slab in our DFT code, with a search for lower electronic states, 2 runs (120 to 145 atoms): 191 to 209 s each on 16 vCPUs (Intel Xeon).", "RPBE single point on a slab in our DFT code, with a search for lower electronic states, 2 runs (120 to 145 atoms): 67 to 103 s each on 16 vCPUs (AMD EPYC, Intel Xeon).", "searches for saddles and their ends with a learned potential, and not DFT (145 atoms): 31 s on one shared H100.", "rev-vdW-DF2 force constants of an adsorbate by finite differences in our DFT code, 5 runs (145 atoms): 820 to 2,102 s each on 16 vCPUs (AMD EPYC, Intel Xeon)."]}